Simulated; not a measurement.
{"material": "amorphous B₀.₈Mg₀.₂O₁.₄ on 4H-SiC", "family": "amorphous insulators on GaN and silicon carbide", "design": {"channel": "4H-SiC", "host": "B", "guest": "Mg", "share": 0.2, "nitrogen": 0}, "what": "one cell of amorphous B₀.₈Mg₀.₂O₁.₄", "formula": "Mg11B44O77", "method": "Quenched from the melt with the learned potential PET-MAD, which also gave the vibrations, and relaxed with its cell in r²SCAN (our DFT code). The gap with vibrations is from one snapshot, so its difference from the gap at rest is noisy. A gap is at Γ. It passes over one filled level for every 20 anions, and up to as many empty ones that are spread over fewer than ten atoms. The optical permittivity is from r²SCAN in VASP.", "check_against_measurements": {"summary": "Barriers for holes were compared with 18 photoemission values from three groups, mostly of simple oxides on GaN. A change of insulator within one group's values was 0.63 eV off, against 1.03 eV for predicting no change, but among the metal oxides alone it was hardly better than predicting no change. Barriers for electrons failed the same check (1.6 eV off, no better than no change), and oxynitrides, the interface's own dipole and the other properties are unchecked.", "properties": {"barrier for holes": {"bar": "missed, with an error in a change of 0.63 eV, where 0.5 was allowed and predicting no change gives 1.03", "least_change_taken_as_resolved": "0.65 eV"}}, "failed": {"barrier for electrons": "an error in a change of 1.63 eV, against a bar of 0.50 and 1.60 for predicting no change"}}, "caveats": ["The hybrid's gaps of these glasses can miss those of real films by about 2 eV either way. Silica's is 9.9 eV against a measured 8.9 (Afanas'ev and Stesmans, 2000), and MgO's barriers on GaN are 2.3 eV for holes and 0.1 for electrons, against a measured 1.2 and 2.8 (Supardan and colleagues, 2019)."], "caution": "Some of these results are doubtful; see the notes after them.", "quench_ps": 15.3, "partly_crystallised": false, "density_g_cm3": 1.856, "optical_permittivity_zz": 2.08, "gap_ev": {"r2scan": 5.285, "hse06": 6.327, "dielectric_dependent_pbe0": 9.329, "dielectric_dependent_pbe0_with_vibrations": 9.06}, "cations": {"B": {"anions_around": 3.023, "median_bond_angstrom": 1.372}, "Mg": {"anions_around": 5.091, "median_bond_angstrom": 2.04}}, "largest_force_left_ev_angstrom": 0.031, "structure_from_learned_potential": {"lattice_angstrom": [[12.08, 0.0, 0.0], [0.0, 12.08, 0.0], [0.0, 0.0, 12.08]], "sites_fractional": [["B", 0.5559, 0.8789, 0.5918], ["B", 0.7984, 0.4386, 0.1788], ["B", 0.5535, 0.7172, 0.4774], ["O", 0.9587, 0.8578, 0.0586], ["O", 0.7688, 0.249, 0.8281], ["B", 0.199, 0.1299, 0.5244], ["B", 0.9014, 0.2831, 0.2777], ["B", 0.8173, 0.8184, 0.8258], ["Mg", 0.0871, 0.1582, 0.3525], ["O", 0.6624, 0.0871, 0.967], ["O", 0.8179, 0.9776, 0.5755], ["B", 0.2735, 0.5997, 0.4376], ["O", 0.8444, 0.6664, 0.4476], ["O", 0.5894, 0.2833, 0.6669], ["O", 0.5569, 0.9672, 0.8475], ["O", 0.6989, 0.6014, 0.8014], ["O", 0.0801, 0.0016, 0.8337], ["O", 0.228, 0.0679, 0.6127], ["B", 0.5829, 0.4665, 0.1608], ["O", 0.9121, 0.4874, 0.4068], ["B", 0.9686, 0.3958, 0.4372], ["O", 0.1622, 0.2413, 0.2366], ["Mg", 0.3439, 0.4665, 0.5713], ["O", 0.8526, 0.8427, 0.7177], ["O", 0.8874, 0.4931, 0.1341], ["B", 0.4582, 0.0029, 0.0782], ["O", 0.5287, 0.5302, 0.2447], ["O", 0.0352, 0.3965, 0.5283], ["O", 0.3189, 0.8533, 0.2758], ["Mg", 0.6001, 0.9684, 0.3597], ["O", 0.4537, 0.3787, 0.9046], ["O", 0.5903, 0.5212, 0.9436], ["O", 0.9084, 0.9975, 0.9297], ["B", 0.6389, 0.9214, 0.1393], ["O", 0.4382, 0.9867, 0.3593], ["O", 0.6946, 0.4718, 0.1556], ["B", 0.0095, 0.9413, 0.4646], ["B", 0.7368, 0.0711, 0.0484], ["O", 0.3141, 0.5025, 0.4009], ["O", 0.5532, 0.9355, 0.0547], ["B", 0.51, 0.0716, 0.6389], ["B", 0.2328, 0.4642, 0.8174], ["O", 0.6367, 0.9171, 0.5115], ["O", 0.4995, 0.492, 0.5623], ["Mg", 0.3937, 0.2347, 0.9679], ["B", 0.5809, 0.5916, 0.3278], ["O", 0.337, 0.5011, 0.7868], ["O", 0.327, 0.2478, 0.1112], ["O", 0.0114, 0.023, 0.4019], ["B", 0.734, 0.6484, 0.432], ["B", 0.7515, 0.5743, 0.7004], ["B", 0.6621, 0.1985, 0.648], ["O", 0.155, 0.664, 0.9746], ["B", 0.0107, 0.2937, 0.8022], ["Mg", 0.9326, 0.7258, 0.6167], ["B", 0.625, 0.8902, 0.7979], ["O", 0.6859, 0.5147, 0.6259], ["B", 0.3859, 0.9451, 0.2706], ["O", 0.6914, 0.5854, 0.3467], ["O", 0.9507, 0.5357, 0.9536], ["B", 0.9326, 0.5918, 0.449], ["O", 0.3931, 0.9966, 0.1657], ["O", 0.8548, 0.6018, 0.6815], ["B", 0.2082, 0.2694, 0.8532], ["O", 0.4939, 0.7889, 0.5375], ["O", 0.6143, 0.8744, 0.2325], ["B", 0.1285, 0.3287, 0.5526], ["O", 0.9359, 0.2776, 0.7205], ["O", 0.1206, 0.2186, 0.5254], ["B", 0.8268, 0.2499, 0.7305], ["B", 0.7304, 0.9874, 0.5022], ["O", 0.938, 0.1886, 0.2274], ["B", 0.8559, 0.9537, 0.6765], ["B", 0.9492, 0.9662, 0.0304], ["O", 0.4696, 0.9727, 0.6052], ["O", 0.2308, 0.3726, 0.8895], ["O", 0.1385, 0.5086, 0.7807], ["Mg", 0.0652, 0.6422, 0.8388], ["O", 0.2719, 0.6836, 0.3544], ["O", 0.7721, 0.2195, 0.6369], ["O", 0.6058, 0.8504, 0.6962], ["O", 0.0257, 0.626, 0.4963], ["B", 0.9048, 0.1276, 0.1376], ["O", 0.2456, 0.6162, 0.5451], ["O", 0.8914, 0.7641, 0.8952], ["O", 0.9912, 0.3539, 0.8948], ["O", 0.6643, 0.7044, 0.4993], ["O", 0.4094, 0.3404, 0.7152], ["O", 0.4384, 0.1565, 0.6625], ["Mg", 0.3337, 0.9861, 0.4944], ["B", 0.734, 0.3257, 0.9045], ["O", 0.5109, 0.6605, 0.3848], ["O", 0.9077, 0.0307, 0.739], ["B", 0.914, 0.4304, 0.9225], ["B", 0.2453, 0.2433, 0.1748], ["B", 0.5509, 0.4114, 0.9718], ["O", 0.817, 0.3464, 0.2416], ["O", 0.2861, 0.597, 0.1213], ["O", 0.73, 0.0488, 0.4116], ["B", 0.2217, 0.6314, 0.0473], ["B", 0.913, 0.7691, 0.008], ["O", 0.9727, 0.0419, 0.1114], ["O", 0.0141, 0.8558, 0.5262], ["O", 0.2106, 0.3838, 0.5985], ["O", 0.2521, 0.8464, 0.4645], ["O", 0.4622, 0.0764, 0.9907], ["Mg", 0.361, 0.5683, 0.2587], ["O", 0.5389, 0.493, 0.758], ["Mg", 0.1503, 0.7576, 0.5604], ["Mg", 0.1884, 0.0876, 0.7639], ["O", 0.2754, 0.1826, 0.8676], ["B", 0.5691, 0.0217, 0.9483], ["B", 0.4295, 0.4258, 0.7979], ["O", 0.6223, 0.0928, 0.64], ["O", 0.2347, 0.1022, 0.423], ["B", 0.5744, 0.4977, 0.6391], ["O", 0.9633, 0.3014, 0.3724], ["O", 0.6329, 0.3231, 0.9486], ["B", 0.9068, 0.571, 0.0543], ["O", 0.736, 0.9756, 0.1125], ["B", 0.6113, 0.5425, 0.8378], ["B", 0.2813, 0.7982, 0.3689], ["B", 0.479, 0.2606, 0.6826], ["O", 0.0757, 0.702, 0.6921], ["O", 0.7157, 0.8511, 0.8604], ["B", 0.9723, 0.0085, 0.8338], ["O", 0.5182, 0.4135, 0.0887], ["O", 0.8043, 0.413, 0.93], ["O", 0.8109, 0.1521, 0.0788], ["O", 0.897, 0.6798, 0.0754], ["O", 0.1124, 0.2445, 0.7899], ["Mg", 0.1102, 0.5433, 0.621]]}, "structure_after_r2scan": {"lattice_angstrom": [[12.291, -0.06, -0.05], [-0.06, 12.335, 0.2], [-0.05, 0.2, 11.658]], "sites_fractional": [["B", 0.552, 0.8814, 0.5837], ["B", 0.7984, 0.4321, 0.1778], ["B", 0.5548, 0.7227, 0.4702], ["O", 0.9392, 0.8496, 0.0758], ["O", 0.7759, 0.2488, 0.8309], ["B", 0.2016, 0.1376, 0.5211], ["B", 0.897, 0.2788, 0.2786], ["B", 0.8014, 0.8195, 0.8301], ["Mg", 0.0818, 0.1616, 0.3504], ["O", 0.6596, 0.0902, 0.9606], ["O", 0.8153, 0.9739, 0.5664], ["B", 0.2753, 0.6141, 0.4457], ["O", 0.8401, 0.6593, 0.4602], ["O", 0.5973, 0.2769, 0.6647], ["O", 0.5536, 0.9783, 0.8342], ["O", 0.6932, 0.6062, 0.7994], ["O", 0.0746, 0.9963, 0.8339], ["O", 0.2304, 0.0764, 0.6144], ["B", 0.59, 0.4614, 0.1684], ["O", 0.9084, 0.4861, 0.409], ["B", 0.969, 0.3975, 0.4358], ["O", 0.1514, 0.246, 0.2261], ["Mg", 0.3506, 0.4694, 0.577], ["O", 0.8406, 0.8374, 0.7179], ["O", 0.8884, 0.4786, 0.1269], ["B", 0.4524, 0.0105, 0.0662], ["O", 0.5345, 0.5233, 0.2507], ["O", 0.0412, 0.3986, 0.5255], ["O", 0.3083, 0.8682, 0.2748], ["Mg", 0.5906, 0.9753, 0.3515], ["O", 0.4646, 0.3713, 0.9072], ["O", 0.5915, 0.5175, 0.9484], ["O", 0.9077, 0.9915, 0.9364], ["B", 0.6249, 0.9212, 0.135], ["O", 0.432, 0.9974, 0.3522], ["O", 0.6996, 0.4763, 0.1635], ["B", 0.0101, 0.9416, 0.4731], ["B", 0.7296, 0.0689, 0.0476], ["O", 0.3187, 0.5212, 0.4103], ["O", 0.5434, 0.9427, 0.045], ["B", 0.5131, 0.072, 0.6284], ["B", 0.2471, 0.4568, 0.8147], ["O", 0.6344, 0.9194, 0.5044], ["O", 0.5062, 0.4922, 0.5555], ["Mg", 0.3885, 0.237, 0.9677], ["B", 0.5849, 0.5845, 0.3337], ["O", 0.3499, 0.4898, 0.7786], ["O", 0.3264, 0.2472, 0.1173], ["O", 0.0144, 0.027, 0.4136], ["B", 0.7315, 0.6448, 0.4429], ["B", 0.7525, 0.5731, 0.7035], ["B", 0.666, 0.1933, 0.6429], ["O", 0.1653, 0.6631, 0.9863], ["B", 0.0122, 0.2928, 0.7984], ["Mg", 0.9328, 0.7199, 0.6256], ["B", 0.6164, 0.8963, 0.7932], ["O", 0.691, 0.5145, 0.6237], ["B", 0.3773, 0.9558, 0.2636], ["O", 0.6906, 0.5753, 0.3628], ["O", 0.9562, 0.5375, 0.9469], ["B", 0.9272, 0.5872, 0.4555], ["O", 0.384, 0.0022, 0.152], ["O", 0.8565, 0.595, 0.692], ["B", 0.2088, 0.2644, 0.8534], ["O", 0.493, 0.7938, 0.5238], ["O", 0.5951, 0.8731, 0.2303], ["B", 0.1348, 0.3338, 0.5489], ["O", 0.9385, 0.2653, 0.7175], ["O", 0.1278, 0.2268, 0.5208], ["B", 0.83, 0.2437, 0.7294], ["B", 0.7284, 0.9861, 0.4906], ["O", 0.9316, 0.1831, 0.2348], ["B", 0.8501, 0.9461, 0.6724], ["B", 0.9357, 0.957, 0.0446], ["O", 0.4703, 0.9758, 0.5954], ["O", 0.243, 0.3634, 0.8872], ["O", 0.1564, 0.5085, 0.7834], ["Mg", 0.0806, 0.6291, 0.8502], ["O", 0.2775, 0.6988, 0.3599], ["O", 0.7748, 0.2118, 0.6348], ["O", 0.5945, 0.849, 0.6939], ["O", 0.0198, 0.6215, 0.5012], ["B", 0.8943, 0.1181, 0.1482], ["O", 0.2417, 0.6272, 0.5542], ["O", 0.8666, 0.7643, 0.9072], ["O", 0.9953, 0.3636, 0.8829], ["O", 0.6625, 0.7097, 0.4989], ["O", 0.4212, 0.3337, 0.7115], ["O", 0.4451, 0.1567, 0.6495], ["Mg", 0.3296, 0.9961, 0.4923], ["B", 0.7421, 0.3302, 0.8992], ["O", 0.5157, 0.6613, 0.3769], ["O", 0.9033, 0.0185, 0.7371], ["B", 0.9181, 0.4368, 0.9084], ["B", 0.2398, 0.2457, 0.1731], ["B", 0.5609, 0.4052, 0.9771], ["O", 0.8116, 0.3366, 0.239], ["O", 0.3154, 0.6139, 0.1249], ["O", 0.7267, 0.0475, 0.3954], ["B", 0.2404, 0.6394, 0.056], ["B", 0.9002, 0.7629, 0.0192], ["O", 0.9556, 0.0296, 0.1296], ["O", 0.0132, 0.8535, 0.5336], ["O", 0.2155, 0.3882, 0.5961], ["O", 0.2491, 0.8555, 0.472], ["O", 0.4623, 0.0864, 0.9777], ["Mg", 0.3816, 0.5945, 0.2736], ["O", 0.5468, 0.4853, 0.7564], ["Mg", 0.1514, 0.7642, 0.5735], ["Mg", 0.1823, 0.0858, 0.7685], ["O", 0.2697, 0.1764, 0.8725], ["B", 0.5659, 0.0299, 0.938], ["B", 0.4423, 0.4169, 0.795], ["O", 0.6241, 0.0914, 0.6298], ["O", 0.2313, 0.1088, 0.4159], ["B", 0.5811, 0.4961, 0.6345], ["O", 0.9625, 0.3055, 0.3709], ["O", 0.6463, 0.3273, 0.9514], ["B", 0.9109, 0.5633, 0.0525], ["O", 0.7231, 0.9726, 0.1124], ["B", 0.612, 0.5413, 0.8391], ["B", 0.278, 0.8109, 0.3734], ["B", 0.4879, 0.2562, 0.6757], ["O", 0.0741, 0.698, 0.7024], ["O", 0.704, 0.8599, 0.8613], ["B", 0.9682, 0.0004, 0.8358], ["O", 0.531, 0.401, 0.098], ["O", 0.8098, 0.4212, 0.9096], ["O", 0.8046, 0.1444, 0.0835], ["O", 0.9016, 0.6669, 0.0822], ["O", 0.1121, 0.2446, 0.7917], ["Mg", 0.1138, 0.5443, 0.6206]]}, "notes_on_the_results": {"known_limit": "Against 12 measured cases on GaN and SiC, ten of this method's conduction edges were within about 0.8 eV, as often high as low. MgO's was about 3 eV too low, and that of an oxide of Al and Ti 1.5 eV too high. So a change in the barrier for electrons between insulators was no better than predicting none. "}, "run_times": ["r²SCAN and HSE06 on the channel's crystal in our DFT code (8 atoms): 8 s on 16 vCPUs (Intel Xeon).", "melt, quench and vibrations of the glass with PET-MAD, 6 runs (132 atoms): 3,527 to 3,620 s each on 4 vCPUs (AMD EPYC).", "r²SCAN relaxation of the glass in our DFT code, 6 runs (132 atoms): 134 to 739 s each on 16 vCPUs (AMD EPYC, Intel Xeon).", "levels of the glass in our DFT code, once with HSE06 and twice with dielectric-dependent PBE0, 6 runs (132 atoms): 233 to 580 s each on 16 vCPUs (AMD EPYC, Intel Xeon).", "melt and quench of the insulator on the channel with PET-MAD, 10 runs (300 atoms): 904 to 1,812 s each on 16 vCPUs (AMD EPYC, Intel Xeon).", "r²SCAN relaxation of the stack in our DFT code, 10 runs (396 atoms): 189 to 757 s each on 16 vCPUs (AMD EPYC, Intel Xeon)."]}